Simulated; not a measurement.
{"formula": "CuZn2AlS4", "space_group": "I-42m", "property": "point defect", "of": {"defect": "F on S's site"}, "method": {"name": "HSE06 supercell at one k-point, with the atoms held where r²SCAN left them after a search in PBEsol, and corrected for its size", "program": "VASP 6.6.1, with our DFT code for the band gap and the permittivities, and pydefect 0.10.1 for the correction", "known_error": "Twenty donors' levels were 0.13 eV from measured ones on average, but the eight deeper than 0.1 eV were 0.3 off and the worst 1.2."}, "notes": ["Charges from +1 to −1 were calculated, in a supercell of 48 atoms whose images lie 10.0 Å apart. There, at one mean-value k-point, away from Γ, VASP relaxed ten defect structures with PBEsol, and then, with r²SCAN, the best at each charge that the defect held. A relaxation stops, often at its first step in the second functional, once it is predicted to gain under 4 meV more in the first or 8 meV in the second, and that gain is counted. One that runs out of steps may have up to 50 meV left. The size correction (after Kumagai and Oba) uses a static permittivity of 8.3.", "Only the nearest neighbours are listed, so longer bonds may be left out.", "The remaining notes are on the crystal's structure and ground state.", "r²SCAN puts Cu's and Ag's filled d levels too high, so such a compound's gap is typically 0.6 to 1.1 eV too narrow, and can close."], "caution": "Some of these results are doubtful; see the notes after them.", "values": {"host_band_gap_eV": 3.08, "stable_charges": [1, -1], "transition_levels": [{"charges": "+1/-1", "above_valence_band_eV": 2.13, "below_conduction_band_eV": 0.95}]}, "structure": {"cell": {"a": 5.343, "c": 10.63}, "sites": [["Cu", "2a", 0, 0, 0], ["Zn", "4d", 0, 0.5, 0.25], ["Al", "2b", 0, 0, 0.5], ["S", "8i", 0.2463, 0.2463, 0.3786]], "relaxed_in": "r²SCAN", "starting_structure": "a calculated one, made by putting other elements into a structure from the Materials Project or the Crystallography Open Database and relaxing it with the learned potential PET-OMat"}, "ground_state": {"method": "r²SCAN", "program": "our DFT code", "energy_above_hull_meV_per_atom": 1, "magnetic_order": "none"}, "notes_on_the_results": {"notes": ["VASP then ran HSE06 on four of the defect's structures and on the perfect cell, with the atoms held. Those are the states that were stable in r²SCAN or might become so, and the hybrid hasn't tested any other charge. The valence-band top is the perfect cell's highest level, moved by r²SCAN's step from its k-point to the true top, and the gap of 3.1 eV is HSE06's by our DFT code.", "As the Fermi level rises through the gap, the defect's charge goes from +1 to −1. (+1/−1) lies 2.13 eV above the valence-band top and 0.95 eV below the conduction-band bottom. It takes more than one electron at once (negative U), and there the charge 0 lies 0.36 eV higher.", "Counting from the valence-band top, the study from r²SCAN's energies, in the same gap, has (+1/−1) at 2.08 eV.", "At a charge of +1, it has 1 Al at 1.71 Å, where S had 1 Al at 2.26 Å, 1 Cu at 2.31 Å and 2 Zn at 2.33 Å (of which 1 Cu is now 3.17 Å away and 2 Zn are now 2.92 Å away), and lies 0.5 Å off the site. At a charge of −1, it has 1 Al at 1.69 Å and 1 Cu at 2.49 Å, where S had 1 Al at 2.26 Å, 1 Cu at 2.31 Å and 2 Zn at 2.33 Å (of which 2 Zn are now 2.82 to 2.87 Å away), and lies 1.1 Å off the site.", "HSE06 often makes so wide a gap too narrow, by a few tenths of an eV or, in the widest, by over 2 eV, so levels may lie further from one edge or both than is given, and one just inside the true gap may be missed."]}, "run_times": {"this_property": ["Our DFT code, r²SCAN single point (8 atoms, 75 k-points): 4 s on 4 vCPUs (AMD EPYC).", "Our DFT code, HSE06 single point (8 atoms, 75 k-points): 24 s on 16 vCPUs (AMD EPYC).", "Our DFT code, r²SCAN single point with band energies (8 atoms, 147 k-points, bands at 4 k-points): 7 s on 4 vCPUs (AMD EPYC).", "Our DFT code, r²SCAN DFPT Γ-point phonons, permittivity and Born charges with their ground state (8 atoms, 5×5×5 k-mesh, further k-points of its own for the field's response): 45 s on 4 vCPUs (AMD EPYC 9R45).", "pydefect, finite-size charge corrections, 15 runs: 2 to 3 s each on 4 vCPUs (AMD EPYC), summing to 40 s.", "Its runs, timed or not, include those on the perfect crystal, and the semilocal search for the defect's structures."]}}